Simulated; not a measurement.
{"formula": "Fe4OF7", "space_group": "P2_1", "property": "magnetic ground state among collinear orders", "method": {"name": "r²SCAN+U (U = 2.5 eV on Fe)", "program": "dft", "known_error": "On oxides and halides with a U in our tests, it told rightly whether a magnet has a net moment or is an antiferromagnet in 158 of 184, missed measured ordered moments by 0.3 μB on average, and gave an order to 10 of 11 that really have none. Its competing phases and elements may have used any of our builds. Put on one zero, their energies agreed within 0.13 meV per atom in nine of ten, but about one magnetic run in fifty ended in another state."}, "notes": ["The moments are spins alone, and a site's is that within a sphere whose radius is about 0.4 of its atom's shortest bond.", "A label such as Fe1 counts that element's sites, in the structure's order.", "In our tests on five chlorides and bromides, the gap in r²SCAN with a U was up to 1.5 eV too narrow. We have tested no fluoride, whose gap may be several eV too narrow."], "caution": "Some of these results are doubtful; see the notes after them.", "structure": {"cell": {"a": 5.709, "b": 4.702, "c": 10.786, "beta": 99.1}, "sites": [["Fe", "2a", 0.016, 0, 0.2552], ["Fe", "2a", 0.243, 0.4733, 0.4901], ["Fe", "2a", 0.2463, 0.9895, 0.9936], ["Fe", "2a", 0.4806, 0.4653, 0.2546], ["O", "2a", 0.2409, 0.2925, 0.3171], ["F", "2a", 0.0304, 0.7932, 0.4282], ["F", "2a", 0.0371, 0.6678, 0.9304], ["F", "2a", 0.2348, 0.1844, 0.8157], ["F", "2a", 0.2711, 0.6955, 0.6735], ["F", "2a", 0.2839, 0.78, 0.1695], ["F", "2a", 0.4657, 0.1933, 0.5855], ["F", "2a", 0.468, 0.2911, 0.0804]], "relaxed_in": "r²SCAN+U (U = 2.5 eV on Fe)", "starting_structure": "a calculated one from the Alexandria database"}, "values": {"magnetic_order": "antiferromagnetic", "kind_of_order_is_decided_in_this_method": true, "net_moment_μB_per_formula_unit": 0.0, "site_moments_μB": {"Fe1": [3.34, -3.34], "Fe2": [3.41, -3.41], "Fe3": [3.43, -3.43], "Fe4": [3.82, -3.82], "O": [0.18, -0.18], "F1": [0.08, -0.08], "F4": [0.03, -0.03], "F7": [0.04, -0.04]}, "list_of_orders": [{"order": "the ground state's order (spins opposed in all of the Fe2–Fe4 pairs at 3.03 Å, none of the Fe1–Fe3 pairs at 3.30 Å, none of the Fe3–Fe4 pairs at 3.32 Å, all of the Fe1–Fe4 pairs at 3.49 Å, all at 3.77 Å and all of the Fe3–Fe4 pairs at 3.82 Å)", "energy_meV_per_magnetic_atom": -67}, {"order": "spins opposed in none of the Fe2–Fe4 pairs at 3.03 Å, none of the Fe1–Fe3 pairs at 3.30 Å, none of the Fe3–Fe4 pairs at 3.32 Å, all of the Fe1–Fe4 pairs at 3.49 Å, all at 3.77 Å and all of the Fe3–Fe4 pairs at 3.82 Å", "energy_meV_per_magnetic_atom": -65}, {"order": "spins opposed in all of the Fe2–Fe4 pairs at 3.03 Å, none of the Fe1–Fe3 pairs at 3.30 Å, all of the Fe3–Fe4 pairs at 3.32 Å, all of the Fe1–Fe4 pairs at 3.49 Å, all at 3.77 Å and all of the Fe3–Fe4 pairs at 3.82 Å", "energy_meV_per_magnetic_atom": -64}, {"order": "parallel spins", "energy_meV_per_magnetic_atom": 0}]}, "ground_state": {"method": "r²SCAN+U", "program": "dft", "energy_above_hull_meV_per_atom": 35}, "notes_on_the_results": {"notes": ["By their coarse meshes of k-points, the list's energies can be several meV off.", "Spins are opposed in all of the Fe2–Fe4 pairs at 3.06 Å and in none of the Fe1–Fe3 pairs at 3.30 Å. The pairs that F bridges at over 140° are Fe–F–Fe at 3.79 Å (142°), all opposed.", "This is the lowest state found from 59 collinear starts. The list's distances and energies, per Fe, are from rougher runs with fewer k-points, on the structure relaxed from parallel spins. With the two compared states relaxed and with the full k-points, this state lies 71 meV per Fe below parallel spins. The list leaves out further states, from −64 up.", "The electrons with a U may settle in several states, and this is the lowest that a search found in this cell."]}}